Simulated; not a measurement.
{"formula": "SrGa2O4", "space_group": "P2_1/c", "property": "the electronic and static permittivities, Born charges and optical vibrations at Γ", "method": {"name": "the dielectric response, starting from the crystal as relaxed in PBE+D3", "program": "our DFT code", "run_in": "PBE+D3", "as_run": ["Our DFT code calculated the response to a field and the vibrations at Γ by perturbation theory in PBE+D3, for the relaxed crystal."], "by_quantity": ["birefringence: PBE+D3, of the electrons alone, at long wavelengths; in size", "refractive index: PBE+D3, of the electrons alone, at long wavelengths"], "in_general": "Perturbation theory gives the electronic permittivity and, except in most magnets, the Born charges. Where it can't take the ground state's functional, another stands in. Harmonic vibrations give the ions' part. Against measurements, r²SCAN's electronic permittivity was typically 5% off (HSE06's 2%), at worst 31% high or 66% low, and the top frequency 3%. Across 120 crystals, r²SCAN's static permittivity was typically 4% off below 20, and 21% above. Our DFT code gives the electrons' response and force constants. A repeat uses VASP. Our own scripts take slopes where runs give only forces or Berry phases, impose symmetry and sum rules, find the modes, and apply Gonze and Lee's formulas."}, "notes": ["Our DFT code calculated the response to a field and the vibrations at Γ by perturbation theory in PBE+D3, for the relaxed crystal."], "values": {"electronic_permittivity": 3.42, "static_permittivity": 10.6, "refractive_index": 1.85, "birefringence": 0.045, "lowest_optical_vibration_at_Γ_in_cm⁻¹": 48, "highest_vibration_at_Γ_without_the_longitudinal_shift_in_cm⁻¹": 731, "highest_vibration_at_Γ_with_the_longitudinal_shift_in_cm⁻¹": 743}, "structure": {"cell": {"a": 8.376, "b": 9.035, "c": 10.767, "beta": 94.04}, "sites": [["Sr", "4e", 0.0052, 0.2106, 0.369], ["Sr", "4e", 0.4641, 0.7372, 0.1506], ["Ga", "4e", 0.1774, 0.056, 0.1394], ["Ga", "4e", 0.2225, 0.5638, 0.3702], ["Ga", "4e", 0.2938, 0.1077, 0.6202], ["Ga", "4e", 0.3035, 0.5946, 0.8898], ["O", "4e", 0.0225, 0.0153, 0.8211], ["O", "4e", 0.1485, 0.2446, 0.0754], ["O", "4e", 0.2143, 0.5654, 0.0417], ["O", "4e", 0.2261, 0.749, 0.2912], ["O", "4e", 0.2643, 0.5851, 0.54], ["O", "4e", 0.2814, 0.0812, 0.299], ["O", "4e", 0.3563, 0.0579, 0.7851], ["O", "4e", 0.49, 0.163, 0.5645]], "relaxed_in": "PBE+D3", "starting_structure": "a calculated one from the Materials Project"}, "notes_on_the_results": {"notes": ["Electronic permittivity ε∞, with the ions held: 3.44 along b, and from 3.33 to 3.50 in the plane of a and c, with a mean of 3.42. Well below the gap and above the vibrations, the mean gives a refractive index of 1.850, and the birefringence is 0.045.", "Born charges in e, as means over directions, with their range over an element's sites: Sr +2.51 to +2.52, Ga +2.66 to +2.70, O −1.99 to −1.94.", "Static permittivity, with the ions free and the cell held: 11.1 along b, and from 9.24 to 11.5 in the plane of a and c, with a mean of 10.6. Of the 7.19 that the ions add to the mean, 0.51 comes from the vibration at 128 cm⁻¹ (kinetic energy 38% Ga, 31% O and 31% Sr). The lowest vibration that adds 0.1 or more is at 64 cm⁻¹ (58% Sr, 25% O and 17% Ga), and adds 0.21. The polar vibrations' mean frequency, weighted by what each adds and taken over inverse squares, is 139 cm⁻¹. That leaves out those under 64 cm⁻¹, which together add only 0.09.", "Optical vibrations at Γ, without the longitudinal shift, run from 48 to 731 cm⁻¹, and number 165. The lowest one's kinetic energy is 40% Sr, 30% O and 30% Ga, and the highest one's 94% O. With the field that a long polar wave brings, the highest frequency in any direction is 743 cm⁻¹."]}, "run_times": {"this_calculation": ["Our DFT code, PBE+D3 DFPT Γ-point phonons, permittivity and Born charges with their ground state (56 atoms, 12 k-points, 192-point k-mesh for the field's response in a reduced basis): 46 min on 16 vCPUs (AMD EPYC)."]}}